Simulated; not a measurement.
{"formula": "Nb4Au2CN", "space_group": "P-3m1", "property": "plasma frequency and Fermi velocity", "method": {"name": "r²SCAN", "program": "The DFT code and BoltzTraP2 26.3.1", "known_error": "In our tests on 28 metals, its plasma frequencies missed the measured ones by 13% in the median and were mostly too high, most of all in the magnets Fe and FeSn, at 1.7 and 2.6 times the measured."}, "notes": ["BoltzTraP2 interpolated the bands from 181 irreducible k-points. The sums over the Fermi surface are at 300 K, without spin–orbit coupling. The plasma frequency is Drude's, unscreened. All electrons are taken to have one mean free path λ, which isn't calculated. Correlations that make electrons heavier are left out."], "structure": {"cell": {"a": 3.175, "c": 13.621}, "sites": [["Nb", "2d", "1/3", "2/3", 0.0867], ["Nb", "2d", "1/3", "2/3", 0.4171], ["Au", "2d", "1/3", "2/3", 0.7471], ["C", "1a", 0, 0, 0], ["N", "1b", 0, 0, 0.5]], "relaxed_in": "r²SCAN", "starting_structure": "a calculated one from the Open Quantum Materials Database"}, "values": {"plasma_frequency_eV": 4.44, "rms_fermi_velocity_1e5_m_per_s": 4.72, "resistivity_times_mean_free_path_1e-16_ohm_m2": 12.5, "lowest_plasma_frequency_eV": 3.82, "highest_plasma_frequency_eV": 4.72, "resistivity_times_mean_free_path_along_best_axis_1e-16_ohm_m2": 10.7, "resistivity_times_mean_free_path_along_worst_axis_1e-16_ohm_m2": 19.1}, "ground_state": {"method": "r²SCAN", "program": "dft", "energy_above_hull_meV_per_atom": 62, "magnetic_order": "none"}, "notes_on_the_results": {"notes": ["The plasma frequency is 4.72 eV in the ab plane and 3.82 along c, with a root mean square of 4.44. On their own k-mesh, these sums have 0.50 states per eV and atom at the Fermi level.", "The resistivity times λ is 10.7 × 10⁻¹⁶ Ω m² in the ab plane and 19.1 along c, with a harmonic mean of 12.5."]}, "run_times": {"this_property": ["r²SCAN single point with band energies, 2 runs (8 atoms, 432 k-points): 15 s (bands at 100 k-points) and 16 s (bands at 181 k-points) on 4 vCPUs (AMD EPYC).", "r²SCAN single point with band energies (8 atoms, 432 k-points, bands at 320 k-points): 9 s on 16 vCPUs (AMD EPYC).", "BoltzTraP2, band interpolation and Boltzmann transport, 2 runs (8 atoms, 5 bands): 5 s (100 irreducible k-points) and 5 s (181 irreducible k-points) on 4 vCPUs (AMD EPYC).", "Together these used 5.1 vCPU-minutes."]}}